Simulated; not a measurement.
{"formula": "ZnGeP2", "space_group": "I-42d", "property": "the gap and the moments in a hybrid functional", "method": {"name": "a hybrid functional, starting from the crystal as relaxed in r²SCAN", "program": "dft", "settings": {"hybrid": "B3LYP"}, "run_in": "B3LYP", "as_run": ["The DFT code calculated the crystal as relaxed in r²SCAN, with no atom moved, in B3LYP, which has 20% exact exchange at every range, with parameters fitted to molecules."], "in_general": "Bands and any moments are made self-consistent in the hybrid from the ground state's magnetic order, with atoms held and without spin–orbit coupling. The less a crystal screens, the more exact exchange it needs. In our tests against 125 nonmagnetic solids' measured gaps, HSE06 was mostly nearer where PBE0 gave under 5 eV, which averaged 0.5 too wide. PBE0 was nearer above. Beyond 6.5 eV both fell short. The DFT code gives the levels and the moments, and our own scripts find the band edges among them."}, "notes": ["The DFT code calculated the crystal as relaxed in r²SCAN, with no atom moved, in B3LYP, which has 20% exact exchange at every range, with parameters fitted to molecules."], "structure": {"cell": {"a": 5.447, "c": 10.73}, "sites": [["Zn", "4a", 0, 0, 0], ["Ge", "4b", 0, 0, 0.5], ["P", "8d", 0.2542, 0.25, 0.125]], "relaxed_in": "r²SCAN", "starting_structure": "a measured one from the Crystallography Open Database"}, "values": {"band_gap_by_B3LYP_in_eV": 2.39}, "notes_on_the_results": {"notes": ["Band gap (B3LYP): 2.39 eV, indirect, from Γ to the zone-boundary point k = (0.5, 0.5, 0). The least direct gap is 2.55 eV, at Γ. r²SCAN's own gap is 1.43 eV, from Γ to a point near k = (0.14, 0, 1), and its least direct gap is 1.63 eV. Here k is in the reciprocal axes of the conventional cell."]}, "run_times": {"this_calculation": ["B3LYP single point with band energies (8 atoms, 5×5×5 k-mesh, bands at 4 k-points): 39 s on 16 vCPUs (AMD EPYC)."]}}